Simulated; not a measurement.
{"formula": "Hg3HfO2F6", "space_group": "R-3m", "property": "band gap", "method": {"name": "HSE06, without phonons or spin–orbit coupling, but for the values that name the coupling", "program": "dft", "known_error": "In our tests on 150 semiconductors to which it gave 1 to 4 eV, HSE06 missed the measured gap by 0.3 eV on average, and was up to about 1 eV too narrow in ionic ones."}, "notes": ["The change that spin–orbit coupling makes to the gap is from HSE06 made self-consistent with it.", "Coordinates of k are in the reciprocal axes of the conventional cell."], "values": {"band_gap_eV": 2.45, "gap_type": "direct", "valence_top_at": "Γ", "conduction_bottom_at": "Γ", "least_direct_gap_eV": 2.45, "band_gap_with_spin_orbit_eV": 2.43, "least_direct_gap_with_spin_orbit_eV": 2.43}, "structure": {"cell": {"a": 7.277, "c": 11.59}, "sites": [["Hg", "9d", 0.5, 0, 0.5], ["Hf", "3b", 0, 0, 0.5], ["O", "6c", 0, 0, 0.1777], ["F", "18h", 0.1288, 0.8712, 0.6001]], "relaxed_in": "r²SCAN+rVV10", "starting_structure": "a calculated one, made by putting other elements into a structure from the Materials Project or the Crystallography Open Database and relaxing it with the learned potential PET-OMat"}, "ground_state": {"method": "r²SCAN+rVV10", "program": "dft", "energy_above_hull_meV_per_atom": 16, "band_gap_eV": 1.14, "band_gap_with_spin_orbit_eV": 1.13, "magnetic_order": "none"}, "notes_on_the_results": {"notes": ["The valence bands are as high at the zone-boundary point k = (0, 0, 1.5), to within 0.01 eV.", "The remaining notes are on the crystal's structure and ground state.", "The crystal lies 16 meV per atom above another structure of this formula, one built by analogy with a form of Hg₃TiO₂F₆, in space group P-3m1."]}, "run_times": {"this_property": ["HSE06 single point with band energies, 2 runs (12 atoms): 9 s (3×3×3 k-mesh, bands at 2 k-points) and 33 s (108 k-points, bands at 3 k-points) on 16 vCPUs (AMD EPYC).", "HSE06+SOC single point with band energies (12 atoms, 3×3×3 k-mesh, bands at 2 k-points): 68 s on 16 vCPUs (AMD EPYC).", "Together these used 29 vCPU-minutes."]}}